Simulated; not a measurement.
{"series": "A free film of tetragonal (P4₂/nmc) ZrO2 with (100) faces, 8 layers of cations thick, at its crystal's own lattice, with n × (HF taken up) on each face of the cell", "what_changes": "the number n", "about": "These values are gathered from the members' own records, and the series may have further members that aren't given here. A pair of members is compared in the methods that have both. The methods disagree on it if two put it in opposite orders, each by more than any stated margin, and it's otherwise too close to tell if one is within that margin. Signs are counted likewise. A percentage is null where the mean size is within the margin. Agreement between methods doesn't show that they're right.", "quantities": [{"quantity": "the mean surface energy of its two faces, against free HF at 0 K, in J/m²", "methods_and_checks": ["Single points, in VASP unless another code is named, on r²SCAN+rVV10 structures that the learned potential PET-MAD searched, at 0 K with static nuclei. One-shot HSE06 is HSE06's energy and levels on r²SCAN+rVV10's orbitals, without self-consistency. It hasn't been checked against measurements. A search with twice the effort, from another seed, found a lower form, by over 0.02 J/m², in 3 of 34 films with an ending or moved ions that keep their phase. The largest gain was 0.09 J/m², or 8% of their mean surface energy. The records give the forms so found, but a film with no such start may have missed as much."], "members": [{"member": "n = 1", "r²SCAN+rVV10": 0.663, "r²SCAN": 0.46, "PBEsol": 0.425, "LDA": 0.538, "one-shot HSE06": 0.39}, {"member": "n = 3", "note": "A film that we count as having left this phase is 0.05 J/m² lower in r²SCAN+rVV10. It was cut through a plane of cations, which left at least one face grooved or stepped, with its outer plane only partly filled. Its layers here are equal groups of cations in order of their heights as cut, and one may span two planes. It lies on another cut of the crystal than the one that breaks the fewest bonds, on which it ended higher or left its phase. Like films may lie on either cut, and a difference between them can be mainly due to that.", "r²SCAN+rVV10": -0.829, "r²SCAN": -0.938, "PBEsol": -0.814, "LDA": -0.996, "one-shot HSE06": -0.838}], "agreement": {"margin": 0.02, "all methods": {"on_each_member's_sign": {"agree": 2, "disagree": 0}, "on_each_pair's_order": {"agree": 1, "disagree": 0}}, "r²SCAN against r²SCAN+rVV10": {"on_each_member's_sign": {"agree": 2, "disagree": 0}, "on_each_pair's_order": {"agree": 1, "disagree": 0}, "mean_difference": -0.156, "mean_absolute_difference_as_percent_of_the_mean_size": 20.9, "mean_absolute_difference_in_changes_between_members_as_percent_of_their_mean_size": 6.3}, "PBEsol against r²SCAN+rVV10": {"on_each_member's_sign": {"agree": 2, "disagree": 0}, "on_each_pair's_order": {"agree": 1, "disagree": 0}, "mean_difference": -0.112, "mean_absolute_difference_as_percent_of_the_mean_size": 17.0, "mean_absolute_difference_in_changes_between_members_as_percent_of_their_mean_size": 17.0}, "LDA against r²SCAN+rVV10": {"on_each_member's_sign": {"agree": 2, "disagree": 0}, "on_each_pair's_order": {"agree": 1, "disagree": 0}, "mean_difference": -0.146, "mean_absolute_difference_as_percent_of_the_mean_size": 19.6, "mean_absolute_difference_in_changes_between_members_as_percent_of_their_mean_size": 2.8}, "one-shot HSE06 against r²SCAN+rVV10": {"on_each_member's_sign": {"agree": 2, "disagree": 0}, "on_each_pair's_order": {"agree": 1, "disagree": 0}, "mean_difference": -0.141, "mean_absolute_difference_as_percent_of_the_mean_size": 18.9, "mean_absolute_difference_in_changes_between_members_as_percent_of_their_mean_size": 17.7}}}, {"quantity": "the film's energy over the compound's usual crystal, against free HF at 0 K, in meV per cation", "methods_and_checks": ["Single points, in VASP unless another code is named, on r²SCAN+rVV10 structures that the learned potential PET-MAD searched, at 0 K with static nuclei. One-shot HSE06 is HSE06's energy and levels on r²SCAN+rVV10's orbitals, without self-consistency. It hasn't been checked against measurements. A search with twice the effort, from another seed, found a lower form, by over 0.02 J/m², in 3 of 34 films with an ending or moved ions that keep their phase. The largest gain was 0.09 J/m², or 8% of their mean surface energy. The records give the forms so found, but a film with no such start may have missed as much."], "members": [{"member": "n = 1", "r²SCAN+rVV10": 254.4, "r²SCAN": 214.1, "PBEsol": 202.6, "LDA": 211.9, "one-shot HSE06": 210.6}, {"member": "n = 3", "note": "A film that we count as having left this phase is 0.05 J/m² lower in r²SCAN+rVV10. It was cut through a plane of cations, which left at least one face grooved or stepped, with its outer plane only partly filled. Its layers here are equal groups of cations in order of their heights as cut, and one may span two planes. It lies on another cut of the crystal than the one that breaks the fewest bonds, on which it ended higher or left its phase. Like films may lie on either cut, and a difference between them can be mainly due to that.", "r²SCAN+rVV10": -181.1, "r²SCAN": -194.0, "PBEsol": -159.0, "LDA": -236.0, "one-shot HSE06": -148.0}], "agreement": {"margin": 3.0, "all methods": {"on_each_member's_sign": {"agree": 2, "disagree": 0}, "on_each_pair's_order": {"agree": 1, "disagree": 0}}, "r²SCAN against r²SCAN+rVV10": {"on_each_member's_sign": {"agree": 2, "disagree": 0}, "on_each_pair's_order": {"agree": 1, "disagree": 0}, "mean_difference": -26.6, "mean_absolute_difference_as_percent_of_the_mean_size": 12.2, "mean_absolute_difference_in_changes_between_members_as_percent_of_their_mean_size": 6.3}, "PBEsol against r²SCAN+rVV10": {"on_each_member's_sign": {"agree": 2, "disagree": 0}, "on_each_pair's_order": {"agree": 1, "disagree": 0}, "mean_difference": -14.9, "mean_absolute_difference_as_percent_of_the_mean_size": 17.0, "mean_absolute_difference_in_changes_between_members_as_percent_of_their_mean_size": 17.0}, "LDA against r²SCAN+rVV10": {"on_each_member's_sign": {"agree": 2, "disagree": 0}, "on_each_pair's_order": {"agree": 1, "disagree": 0}, "mean_difference": -48.7, "mean_absolute_difference_as_percent_of_the_mean_size": 22.4, "mean_absolute_difference_in_changes_between_members_as_percent_of_their_mean_size": 2.8}, "one-shot HSE06 against r²SCAN+rVV10": {"on_each_member's_sign": {"agree": 2, "disagree": 0}, "on_each_pair's_order": {"agree": 1, "disagree": 0}, "mean_difference": -5.35, "mean_absolute_difference_as_percent_of_the_mean_size": 17.7, "mean_absolute_difference_in_changes_between_members_as_percent_of_their_mean_size": 17.7}}}, {"quantity": "the film's gap, in eV", "methods_and_checks": ["Single points, in VASP unless another code is named, on r²SCAN+rVV10 structures that the learned potential PET-MAD searched, at 0 K with static nuclei. One-shot HSE06 is HSE06's energy and levels on r²SCAN+rVV10's orbitals, without self-consistency. The crystals' ionisation energies in HSE06, one-shot or self-consistent, against 9 from photoemission on oxides and GaN: 7% off on average (our mark is 10%), and 3 are too large in size; the changes between them are 71% off (mark 50%), and 24 of 27 go the right way. This missed our marks. A search with twice the effort, from another seed, found a lower form, by over 0.02 J/m², in 3 of 34 films with an ending or moved ions that keep their phase. The largest gain was 0.09 J/m², or 8% of their mean surface energy. The records give the forms so found, but a film with no such start may have missed as much. With hydrogen on the faces, the levels depend on which of several nearly tied arrangements is lowest. In 33 of our first 94 watered films with several forms, those within 0.1 eV of each other differed by over 0.5 eV in the vacuum's step, and by up to 1.9 eV, or 30% of an ionisation energy. One-shot gaps are wider than self-consistent ones by 10% in TiO2, 32% in CeO2, and within 5% of them in our other compounds that had both."], "members": [{"member": "n = 1", "r²SCAN+rVV10": 4.55, "one-shot HSE06": 5.77}, {"member": "n = 3", "note": "A film that we count as having left this phase is 0.05 J/m² lower in r²SCAN+rVV10. It was cut through a plane of cations, which left at least one face grooved or stepped, with its outer plane only partly filled. Its layers here are equal groups of cations in order of their heights as cut, and one may span two planes. It lies on another cut of the crystal than the one that breaks the fewest bonds, on which it ended higher or left its phase. Like films may lie on either cut, and a difference between them can be mainly due to that.", "r²SCAN+rVV10": 4.75, "one-shot HSE06": 5.99}], "agreement": {"margin": 0.05, "one-shot HSE06 against r²SCAN+rVV10": {"on_each_member's_sign": {"agree": 2, "disagree": 0}, "on_each_pair's_order": {"agree": 1, "disagree": 0}, "mean_difference": 1.23, "mean_absolute_difference_as_percent_of_the_mean_size": 26.5, "mean_absolute_difference_in_changes_between_members_as_percent_of_their_mean_size": 10.0}}}, {"quantity": "the crystal's ionisation energy through the film's faces, as their mean, in eV", "methods_and_checks": ["Single points, in VASP unless another code is named, on r²SCAN+rVV10 structures that the learned potential PET-MAD searched, at 0 K with static nuclei. One-shot HSE06 is HSE06's energy and levels on r²SCAN+rVV10's orbitals, without self-consistency. The crystals' ionisation energies in HSE06, one-shot or self-consistent, against 9 from photoemission on oxides and GaN: 7% off on average (our mark is 10%), and 3 are too large in size; the changes between them are 71% off (mark 50%), and 24 of 27 go the right way. This missed our marks. A search with twice the effort, from another seed, found a lower form, by over 0.02 J/m², in 3 of 34 films with an ending or moved ions that keep their phase. The largest gain was 0.09 J/m², or 8% of their mean surface energy. The records give the forms so found, but a film with no such start may have missed as much. With hydrogen on the faces, the levels depend on which of several nearly tied arrangements is lowest. In 33 of our first 94 watered films with several forms, those within 0.1 eV of each other differed by over 0.5 eV in the vacuum's step, and by up to 1.9 eV, or 30% of an ionisation energy. One-shot gaps are wider than self-consistent ones by 10% in TiO2, 32% in CeO2, and within 5% of them in our other compounds that had both."], "members": [{"member": "n = 1", "r²SCAN+rVV10": 7.69, "one-shot HSE06": 8.4}, {"member": "n = 3", "note": "A film that we count as having left this phase is 0.05 J/m² lower in r²SCAN+rVV10. It was cut through a plane of cations, which left at least one face grooved or stepped, with its outer plane only partly filled. Its layers here are equal groups of cations in order of their heights as cut, and one may span two planes. It lies on another cut of the crystal than the one that breaks the fewest bonds, on which it ended higher or left its phase. Like films may lie on either cut, and a difference between them can be mainly due to that.", "r²SCAN+rVV10": 7.74, "one-shot HSE06": 8.45}], "agreement": {"margin": 0.05, "one-shot HSE06 against r²SCAN+rVV10": {"on_each_member's_sign": {"agree": 2, "disagree": 0}, "on_each_pair's_order": {"agree": 0, "disagree": 0, "too_close_to_tell": 1}, "mean_difference": 0.71, "mean_absolute_difference_as_percent_of_the_mean_size": 9.2, "mean_absolute_difference_in_changes_between_members_as_percent_of_their_mean_size": null}}}, {"quantity": "the mean surface stress, in N/m", "methods_and_checks": ["Single points, in VASP unless another code is named, on r²SCAN+rVV10 structures that the learned potential PET-MAD searched, at 0 K with static nuclei. One-shot HSE06 is HSE06's energy and levels on r²SCAN+rVV10's orbitals, without self-consistency. It hasn't been checked against measurements. A search with twice the effort, from another seed, found a lower form, by over 0.02 J/m², in 3 of 34 films with an ending or moved ions that keep their phase. The largest gain was 0.09 J/m², or 8% of their mean surface energy. The records give the forms so found, but a film with no such start may have missed as much."], "members": [{"member": "n = 1", "r²SCAN+rVV10": 0.8}, {"member": "n = 3", "note": "A film that we count as having left this phase is 0.05 J/m² lower in r²SCAN+rVV10. It was cut through a plane of cations, which left at least one face grooved or stepped, with its outer plane only partly filled. Its layers here are equal groups of cations in order of their heights as cut, and one may span two planes. It lies on another cut of the crystal than the one that breaks the fewest bonds, on which it ended higher or left its phase. Like films may lie on either cut, and a difference between them can be mainly due to that.", "r²SCAN+rVV10": 0.32}]}]}